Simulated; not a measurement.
{"formula": "SbPF6", "space_group": "Pm", "property": "relaxed structure and formation energy", "method": {"name": "r²SCAN+rVV10", "program": "dft", "known_error": "On crystals of molecules or chains in our tests, it missed measured formation enthalpies by 0.07 eV per atom and volumes by 3% on average; but in 131 F-rich crystals, r²SCAN+rVV10, mostly without a U, made every volume smaller than the measured one, by 6% on average. Its competing phases and elements may have used any of our builds. Put on one zero, their energies agreed within 0.13 meV per atom in nine of ten, but about one magnetic run in fifty ended in another state."}, "notes": ["The values with spin–orbit coupling rest on a further run, with no atom moved. All the others leave it out.", "The hull is built from a list of measured and predicted phases of these elements, in the same method. Most of those were relaxed by a learned potential and then loosely by DFT, which in a few left the potential's cell as it was.", "A label such as F1 counts that element's sites, in the structure's order.", "The formation energy is relative to rhombohedral Sb, black P (measured enthalpies usually start from red P or else from white P, which lies higher) and F₂ molecules.", "Our list of phases has no other structure of this formula, so none was compared.", "The gap of a halide in r²SCAN+rVV10 is typically 25 to 35% too narrow, by our tests."], "caution": "Some of these results are doubtful; see the notes after them.", "values": {"formation_energy_eV_per_atom": -2.484, "energy_above_hull_meV_per_atom": 54, "cohesive_energy_eV_per_atom": 3.94, "band_gap_eV": 5.09, "gap_is_direct": false, "least_direct_gap_eV": 5.3, "density_g_per_cm3": 3.42, "volume_Å3_per_atom": 16.18, "magnetic_order": "none", "formation_energy_with_spin_orbit_eV_per_atom": -2.478, "band_gap_with_spin_orbit_eV": 5.06, "least_direct_gap_with_spin_orbit_eV": 5.15, "dimensions_of_bonding": 1, "is_polar": true, "nearest_neighbours_Å": {"P–F": 1.58, "Sb–F": 1.92}, "neighbours": {"Sb": "4 F (2 at 1.92, 1 at 2.11 and 1 at 2.18 Å) [SbF₄, all to one side, with angles of 82, 83, 88 and 158°]", "P": "3 F (1 at 1.58 and 2 at 1.59 Å)", "F1": "2 Sb at 2.11 and 2.18 Å (158° apart)", "F2": "1 P at 1.58 Å", "F3": "1 P at 1.59 Å", "F4": "1 Sb at 1.92 Å"}, "lowest_mixture_of_other_formulas": [{"formula": "PF5", "space_group": "P6_3/mmc", "share_of_atoms": 0.75, "formation_energy_eV_per_atom": -2.827, "structure_is_from": "the Materials Project"}, {"formula": "SbF3", "space_group": "Ama2", "share_of_atoms": 0.167, "formation_energy_eV_per_atom": -2.51, "structure_is_from": "the Materials Project"}, {"formula": "Sb", "share_of_atoms": 0.083}], "energy_above_that_mixture_meV_per_atom": 54}, "structure": {"cell": {"a": 4.428, "b": 7.92, "c": 4.208, "beta": 118.69}, "sites": [["Sb", "1a", 0, 0, 0], ["P", "1b", 0.4557, 0.5, 0.4587], ["F", "1a", 0.8952, 0, 0.4393], ["F", "1b", 0.794, 0.5, 0.4208], ["F", "2c", 0.2662, 0.3523, 0.1765], ["F", "2c", 0.6457, 0.1684, 0.8151]], "relaxed_in": "r²SCAN+rVV10", "before_relaxation": {"source": "a calculated one from the Open Quantum Materials Database", "space_group": "Pm", "cell": {"a": 4.09, "b": 6.915, "c": 4.114, "beta": 113.79}, "sites": [["Sb", "1a", 0, 0, 0], ["P", "1b", 0.4041, 0.5, 0.5443], ["F", "1a", 0.8628, 0, 0.4461], ["F", "1b", 0.7772, 0.5, 0.5069], ["F", "2c", 0.227, 0.3347, 0.2421], ["F", "2c", 0.6024, 0.1873, 0.8478]]}}, "notes_on_the_results": {"notes": ["DFT reaches this structure both by itself and after a learned potential has taken the relaxation's first steps. No distortion of lower symmetry was looked for, except any that an order of spins or orbitals brings, so the crystal may be unstable against one.", "The crystal's relaxation moved far from the starting structure.", "Through its 4 F, Sb shares corners with 2 Sb (Sb–F–Sb 158°). Through its 3 F, P shares no corner.", "The strongest bonds, judged by their lengths, form chains and separate PF₃ groups, and the shortest contact between those is F–F at 2.80 Å.", "No moments survive from a start with parallel spins.", "The band gap is indirect, from the zone-boundary point k = (0.5, 0.5, −0.5) to Γ. The least direct gap lies at the zone-boundary point k = (0.5, 0.5, −0.5). Here k is in the reciprocal axes of the conventional cell."]}, "run_times": {"relaxation_and_ground_state": ["The learned potential PET-MAD, first guess at the structure, which DFT may not use (8 atoms): 12 s on 4 vCPUs (Intel Xeon).", "r²SCAN+rVV10 single point, 3 runs (8 atoms): from 5 s (48 k-points) to 13 s (90 k-points, spin-polarised) on 4 vCPUs (AMD EPYC), summing to 30 s.", "r²SCAN+rVV10 relaxation, 3 runs (8 atoms): from 17 s (48 k-points, 8 steps) to 28 s (60 k-points, 13 steps) on 4 vCPUs (AMD EPYC), summing to 66 s.", "r²SCAN+rVV10 relaxation (8 atoms, 320 k-points, 2 steps): 11 s on 16 vCPUs (AMD EPYC).", "r²SCAN+rVV10 single point with band energies (8 atoms, 81 k-points, bands at 174 k-points): 11 s on 16 vCPUs (AMD EPYC).", "r²SCAN+rVV10 single point with band energies, 2 runs (8 atoms, 81 k-points): 8 s (bands at 10 k-points) and 10 s (bands at 21 k-points) on 4 vCPUs (AMD EPYC).", "r²SCAN+rVV10+SOC single point with band energies (8 atoms, 48 k-points, bands at 13 k-points): 7 s on 16 vCPUs (AMD EPYC).", "Together these used 16 vCPU-minutes."]}}